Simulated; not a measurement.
{"formula": "CaHfS3", "space_group": "Pnma", "property": "Raman spectrum", "method": {"name": "harmonic modes at Γ, from force constants, Born charges and Raman tensors by perturbation theory in r²SCAN, with Placzek's formula for a powder's areas at 532 nm and 300 K, off resonance", "program": "The DFT code, with our own scripts for the modes, their symmetries and their areas", "known_error": "In our tests on 40 insulators, half of 110 measured Raman lines were met within 1.4%, and nine in ten within 7%; the line of largest area was the one that is measured strongest in 8 of 10 crystals (whose spectra we took from memory), and no efficiency was set against a measured one."}, "notes": ["Strongest means of largest area. Widths aren't calculated, and a narrow line may stand taller.", "Only a few kinds of bond are examined in naming a mode's motion, so it may also stretch others.", "The values leave out spin–orbit coupling.", "The remaining notes are on the crystal's structure and ground state.", "The gap in r²SCAN is typically 20 to 30% too narrow, by our tests."], "caution": "Some of these results are doubtful; see the notes after them.", "structure": {"cell": {"a": 6.999, "b": 9.562, "c": 6.533}, "sites": [["Ca", "4c", 0.0908, 0.25, 0.4681], ["Hf", "4a", 0, 0, 0], ["S", "4c", 0.4672, 0.25, 0.622], ["S", "8d", 0.1911, 0.5616, 0.6841]], "relaxed_in": "r²SCAN", "starting_structure": "a calculated one from the Materials Project"}, "values": {"lines_allowed_by_symmetry": 24, "strongest_line_cm-1": 241, "strongest_line_percent_of_area": 26, "strongest_line_efficiency_1e-9_per_cm_per_sr": 560, "total_efficiency_1e-9_per_cm_per_sr": 2200, "lines": [{"frequency_cm-1": 110, "symmetry": "B2g", "area_percent_of_strongest": 32, "kinetic_energy_and_motion": "Ca 61%, S 39%"}, {"frequency_cm-1": 119, "symmetry": "B3g", "area_percent_of_strongest": "<1", "kinetic_energy_and_motion": "Ca 86%"}, {"frequency_cm-1": 122, "symmetry": "B1g", "area_percent_of_strongest": 4, "kinetic_energy_and_motion": "S 68%, Ca 32%"}, {"frequency_cm-1": 123, "symmetry": "Ag", "area_percent_of_strongest": 24, "kinetic_energy_and_motion": "S 62%, Ca 38%"}, {"frequency_cm-1": 139, "symmetry": "Ag", "area_percent_of_strongest": 13, "kinetic_energy_and_motion": "Ca 60%, S 40%"}, {"frequency_cm-1": 157, "symmetry": "B2g", "area_percent_of_strongest": 21, "kinetic_energy_and_motion": "S 75%, Ca 25%"}, {"frequency_cm-1": 160, "symmetry": "Ag", "area_percent_of_strongest": 9, "kinetic_energy_and_motion": "S 65%, Ca 35%"}, {"frequency_cm-1": 164, "symmetry": "B1g", "area_percent_of_strongest": "<1", "kinetic_energy_and_motion": "S 60%, Ca 40%"}, {"frequency_cm-1": 172, "symmetry": "B3g", "area_percent_of_strongest": "<1", "kinetic_energy_and_motion": "S 91%"}, {"frequency_cm-1": 179, "symmetry": "B2g", "area_percent_of_strongest": 5, "kinetic_energy_and_motion": "Ca 51%, S 49%"}, {"frequency_cm-1": 185, "symmetry": "Ag", "area_percent_of_strongest": 41, "kinetic_energy_and_motion": "S 70%, Ca 30%"}, {"frequency_cm-1": 207, "symmetry": "B2g", "area_percent_of_strongest": 21, "kinetic_energy_and_motion": "S 59%, Ca 41%"}, {"frequency_cm-1": 216, "symmetry": "B1g", "area_percent_of_strongest": "<1", "kinetic_energy_and_motion": "S 75%, Ca 25%"}, {"frequency_cm-1": 241, "symmetry": "Ag", "area_percent_of_strongest": 100, "kinetic_energy_and_motion": "S 85%, Ca 15%"}, {"frequency_cm-1": 244, "symmetry": "B3g", "area_percent_of_strongest": 4, "kinetic_energy_and_motion": "S 95%"}, {"frequency_cm-1": 254, "symmetry": "B2g", "area_percent_of_strongest": 18, "kinetic_energy_and_motion": "S 100%"}, {"frequency_cm-1": 259, "symmetry": "Ag", "area_percent_of_strongest": 12, "kinetic_energy_and_motion": "S 79%, Ca 21%"}, {"frequency_cm-1": 269, "symmetry": "B2g", "area_percent_of_strongest": 39, "kinetic_energy_and_motion": "S 78%, Ca 22%"}, {"frequency_cm-1": 311, "symmetry": "B3g", "area_percent_of_strongest": 12, "kinetic_energy_and_motion": "S 100%; stretches Hf–S"}, {"frequency_cm-1": 311, "symmetry": "B1g", "area_percent_of_strongest": 10, "kinetic_energy_and_motion": "S 100%; stretches Hf–S"}, {"frequency_cm-1": 317, "symmetry": "Ag", "area_percent_of_strongest": 19, "kinetic_energy_and_motion": "S 99%; stretches Hf–S"}, {"frequency_cm-1": 387, "symmetry": "B1g", "area_percent_of_strongest": "<1", "kinetic_energy_and_motion": "S 97%; stretches Hf–S"}, {"frequency_cm-1": 400, "symmetry": "B2g", "area_percent_of_strongest": "<1", "kinetic_energy_and_motion": "S 100%; stretches Hf–S"}, {"frequency_cm-1": 416, "symmetry": "B3g", "area_percent_of_strongest": "<1", "kinetic_energy_and_motion": "S 100%; stretches Hf–S"}], "optical_modes_by_where_symmetry_allows_them": {"Raman": "7Ag + 5B1g + 7B2g + 5B3g", "infrared": "9B1u + 7B2u + 9B3u", "neither Raman nor infrared": "8Au"}, "mean_electronic_permittivity": 7.51}, "ground_state": {"method": "r²SCAN", "program": "dft", "energy_above_hull_meV_per_atom": 30, "magnetic_order": "none"}, "notes_on_the_results": {"notes": ["In the vibration at 241 cm⁻¹, with the largest move of an atom taken as 0.1 Å, the first-order changes of length include −0.02 to +0.05 Å for Hf–S (2.53 to 2.54 Å long) and −0.13 to +0.07 Å for Ca–S (2.81 to 3.37 Å long, and changing most at 2.85).", "For the three strongest lines, the sites with at least 15% of the kinetic energy are: S2 (74%) and Ca (15%) in the Ag line at 241 cm⁻¹; S1 (47%), Ca (30%) and S2 (23%) in the Ag line at 185 cm⁻¹; S1 (47%), S2 (30%) and Ca (22%) in the B2g line at 269 cm⁻¹. An element's sites are numbered in the structure's order.", "With a least direct gap of only 1.83 eV in r²SCAN, the Raman strengths are rough, and in our test a gap of 1.2 eV gave ZnO the wrong strongest line. They grow fast as a gap narrows, so any error in the gap shows in them, and a laser of 2.33 eV that is near the real gap, or above it, gives other strengths, by resonance.", "A separate calculation of its harmonic spectrum, by frozen waves, found no imaginary mode at its own wavevectors."]}, "run_times": {"this_property": ["r²SCAN DFPT Γ-point phonons, permittivity and Born charges with their ground state (20 atoms, 36 k-points, further k-points of its own for the field's response): 2.5 min on 16 vCPUs (AMD EPYC).", "r²SCAN DFPT Raman tensors and χ⁽²⁾ with their ground state (20 atoms, 48 k-points, 144-point k-mesh for the density and further k-points of its own for the field's response): 8.1 min on 16 vCPUs (AMD EPYC).", "Together these used 2.8 vCPU-hours."]}}